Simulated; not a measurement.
{"title": "Diffusion of Rh through Os, by vacancies", "series": ["Guests in Os, on the host's site", "Rh in elemental metals, on the host's site"], "method": "Plane-wave PAW DFT in our DFT code, in a neutral periodic cell of the ideal crystal, of fixed size, at 0 K, with no zero-point energy or spin–orbit coupling. The learned potential PET-OMat-S 1.0 proposed starting structures, and gives none of the values. r²SCAN relaxed them with quicker settings: a 3×3×2 k-mesh, a smearing of 0.2 eV, coarser grids, larger cores for a host's late metals, and plane waves that fade out around 390 eV. r²SCAN's energies are single points at those structures, on a 6×6×5 mesh (interpolated from a coarser one) with that cutoff at 570 eV and a search for lower electronic and magnetic states, and are extrapolated from a smearing of 0.1 eV to none. PBEsol, RPBE and optB86b-vdW gave single points on the coarse mesh, with spin only where r²SCAN has moments and with those structures stretched to each one's own lattice, and take r²SCAN's correction for the mesh.", "search": "The potential found 8 forms and tried 28 paths between them. r²SCAN then made 9 relaxations, screened the saddles that could matter by single points, and made 14 climbing-image elastic bands, from bent starts. No saddle's vibrations were calculated. The search allows one vacancy, within 4.9 Å of the guest, and at most one host atom on a wrong site, so it leaves out clusters of vacancies. This is diffusion through the perfect lattice, while in a real film grain boundaries are often much faster.", "definitions": "The migration barrier is the highest saddle of the lowest path found on which the guest can travel without end, over the defect's lowest form. The pair has to travel as a whole, so the vacancy must also get round the guest, or leave it and come back. A binding energy is positive where the two attract. The activation energies are the highest saddle over the lone guest on its site, with and without the cost of making the vacancy, and hold at low temperature while few guests are paired. But where a vacancy costs less than the binding energy, most guests on these sites are paired in equilibrium, so the one with equilibrium vacancies counts from the pair, and equals the migration barrier. Clusters aren't allowed for. A guest that prefers another sort of site has to pay that difference too. A removed host atom joins the host. A relaxation volume is by how much the defect would swell the crystal at a fixed shape (which the bulk modulus also assumes), and directions are on the conventional cell's three axes.", "known_errors": "Against measurements, the main method's activation energies were 7% off on average (0.23 eV, and at worst 32% too low, for Pt in Pt) for self-diffusion in 9 metals, and 6% off on average (0.22 eV, and at worst 17% too high, for Al in Zr) for 14 solutes in Ni, W, Ti and Zr. Differences between guests in one host were off by 0.28 eV, which is 74% of their mean size, and 10 of the 11 over 0.3 eV had the right sign. That misses our mark for the differences. The barrier wasn't checked apart from the other terms. In tests, a final mesh 1.6 times as dense moved 9 barriers by 0.01 eV on average (0.4% of their size, and 0.03 eV at most), and 21 vacancies' formation energies by 0.03 eV on average (1.4% of their size, and 0.13 eV at most). Cells of twice the size moved 14 barriers by 0.09 eV on average (3.0% of their size, and 0.39 eV at most), and 12 vacancies' formation energies by 0.07 eV on average (2.3% of their size, and 0.29 eV at most). VASP in our DFT code's place moved 7 barriers by 0.01 eV on average (0.3% of their size, and 0.02 eV at most), and 4 vacancies' formation energies by 0.01 eV on average (0.3% of their size, and 0.02 eV at most). The search can miss a lower path or form. Of 53 routes that a test searched again, twice as hard and with other potentials, 4 ended with a saddle or a resting form over 0.1 eV lower, and 2 with one that much higher, by up to 23% of the barrier. Binding energies are less sure in proportion. The denser mesh moved 7 of them by 0.03 eV on average (9% of their size, and 0.06 eV at most), and the larger cells moved 10 by 0.04 eV (10%, and 0.14 eV at most).", "host": {"name": "Os", "structure": "hexagonal close-packed", "space_group": "P6_3/mmc (194)", "r²SCAN lattice constants, Å": [2.738, 2.738, 4.318], "r²SCAN bulk modulus, GPa": 427, "supercell": "96 sites, at least 10.95 Å from their images"}, "values": {"migration barrier, eV": {"r²SCAN": 3.21, "PBEsol": 3.25, "RPBE": 2.98, "optB86b-vdW": 3.07}, "vacancy's formation energy, eV": {"r²SCAN": 3.27, "PBEsol": 3.48, "RPBE": 3.08, "optB86b-vdW": 3.31}, "activation energy with equilibrium vacancies, eV": {"r²SCAN": 6.3, "PBEsol": 6.55, "RPBE": 5.88, "optB86b-vdW": 6.21}, "binding energy of the lowest pair, eV": {"r²SCAN": 0.18, "PBEsol": 0.18, "RPBE": 0.18, "optB86b-vdW": 0.17}, "activation energy at a fixed concentration of vacancies, eV": {"r²SCAN": 3.02, "PBEsol": 3.07, "RPBE": 2.81, "optB86b-vdW": 2.9}, "r²SCAN binding energy of a pair 4.71 Å apart, partly with the quicker settings, eV": 0.01, "the path's highest hop that moves the guest": {"in which": "the guest moves 2.71 Å", "its top over the lowest pair, eV": {"r²SCAN": 2.66, "PBEsol": 2.73, "RPBE": 2.49, "optB86b-vdW": 2.57}}, "directions": "That barrier is for travel within the (0 0 1) plane or any equivalent. A vacancy that goes further than 4.9 Å from the guest wasn't tried, and might open more directions at that barrier.", "migration barrier in all three dimensions (an upper bound), eV": {"r²SCAN": 3.36, "PBEsol": 3.42, "RPBE": 3.15, "optB86b-vdW": 3.22}, "agreement": "r²SCAN, PBEsol, RPBE and optB86b-vdW put the migration barrier from 2.98 to 3.25 eV, a spread of 8% of r²SCAN's value."}, "rates": {"about": "Each is log₁₀ of a rate in s⁻¹, as ν exp(−E/kT) with that functional's energy. ν is 3.3 THz, the frequency in a sine-shaped well of the limiting hop's r²SCAN height, length and mass. That leaves out the entropy and the number of equivalent hops, which can add two or more decades, and an error of 0.1 eV is 0.75 decades at 400 °C.", "one pair's passages over the highest saddle": {"100 °C": {"r²SCAN": -30.8, "PBEsol": -31.4, "RPBE": -27.8, "optB86b-vdW": -29.0}, "400 °C": {"r²SCAN": -11.5, "PBEsol": -11.8, "RPBE": -9.8, "optB86b-vdW": -10.5}, "800 °C": {"r²SCAN": -2.5, "PBEsol": -2.7, "RPBE": -1.5, "optB86b-vdW": -1.9}}, "one guest atom's, with equilibrium vacancies": {"100 °C": {"r²SCAN": -72.5, "PBEsol": -75.9, "RPBE": -66.9, "optB86b-vdW": -71.4}, "400 °C": {"r²SCAN": -34.6, "PBEsol": -36.5, "RPBE": -31.5, "optB86b-vdW": -34.0}, "800 °C": {"r²SCAN": -17.0, "PBEsol": -18.2, "RPBE": -15.1, "optB86b-vdW": -16.6}}}, "the lowest form, in r²SCAN": {"form": "The guest is on a site of Os, 0.01 Å from its centre. Empty site: Os (2.7 Å from the guest).", "guest's nearest atoms' distances, Å": {"Os": [2.67, 2.67, 2.68, 2.68, 2.69, 2.69, 2.73, 2.74, 2.74, 2.75, 2.78]}, "guest's Bader charge, e": -0.13, "guest's Bader volume, Å³": 14.1, "guest's moment, μB": 0.0, "relaxation volume, Å³": -4.4, "atoms around the guest (x y z from it, Å)": "Os 0.00 1.58 -2.15; Os 0.00 1.58 2.15; Os -1.38 -0.78 2.16; Os -1.38 -0.78 -2.16; Os 1.38 -0.77 2.17; Os 1.38 -0.77 -2.17; Os 1.36 -2.36 0.00; Os 1.36 2.38 0.00; Os -1.39 -2.36 0.00; Os -1.38 2.38 0.00; Os -2.78 0.00 0.00"}, "the highest saddle, in r²SCAN": {"on a hop in which": "an atom of Os moves 2.72 Å", "that atom's nearest atoms' distances, Å": {"Os": [2.42, 2.46, 2.46, 2.57, 2.83, 2.83, 2.84, 2.84]}, "guest's nearest atoms' distances, Å": {"Os": [2.68, 2.68, 2.68, 2.68, 2.7, 2.7, 2.72, 2.73, 2.74, 2.75, 2.76]}, "guest's Bader charge, e": -0.13, "guest's Bader volume, Å³": 13.9, "guest's moment, μB": 0.0, "relaxation volume, Å³": -1.0, "atoms around the guest (x y z from it, Å)": "Os -0.04 1.59 -2.16; Os -0.04 1.59 2.16; Os 1.36 -0.78 -2.18; Os 1.36 -0.78 2.18; Os -1.39 -0.77 -2.17; Os -1.39 -0.77 2.17; Os -2.72 0.01 0.00; Os 1.33 -2.39 0.00; Os 1.31 2.40 0.00; Os -1.40 -2.36 0.00; Os -1.42 2.37 0.00"}, "path": {"about": "Energies here are r²SCAN's with the quicker settings, over form A, which is the lowest with the final ones. These hops can be repeated without end, and each round advances the guest by 2.37 Å along [1 -1 0] on average.", "forms": {"A": {"energy, eV": 0.0, "form": "The guest is on a site of Os, 0.01 Å from its centre. Empty site: Os (2.7 Å from the guest)."}, "B": {"energy, eV": 0.15, "form": "The guest is on a site of Os, 0.0 Å from its centre. Empty site: Os (4.7 Å from the guest)."}}, "hops": [{"from": "A", "to": "B", "in which": "an atom of Os moves 2.72 Å", "top, eV": 3.24}, {"from": "B", "to": "A", "in which": "an atom of Os moves 2.72 Å", "top, eV": 3.24}, {"from": "A", "to": "A", "in which": "an atom of Os moves 2.72 Å", "top, eV": 3.11}, {"from": "A", "to": "A", "in which": "the guest moves 2.71 Å", "top, eV": 2.66}]}, "run_times": ["r²SCAN relaxation of the perfect supercell, in our DFT code (96 atoms): 90 s on 16 vCPUs (AMD EPYC).", "r²SCAN single points at the full cutoff, on the fine mesh with a search for lower electronic states, and on the coarse mesh, in our DFT code, 2 runs (95 to 96 atoms): 1,422 to 1,762 s each on 16 vCPUs (AMD EPYC).", "single points in PBEsol, RPBE, optB86b-vdW, in our DFT code, 2 runs (95 to 96 atoms): 238 to 382 s each on 8 vCPUs (AMD EPYC).", "relaxations of a reference crystal or molecule in each functional, in our DFT code, 4 runs (1 to 2 atoms): 12 to 71 s each on 8 vCPUs (AMD EPYC, Intel Xeon).", "a search for forms and paths with the learned potential PET-OMat-S 1.0, which only proposes structures (95 atoms): 148 s on 8 vCPUs (AMD EPYC).", "a stretch of the search for the lowest path, which is many r²SCAN relaxations and elastic bands, in our DFT code (95 atoms): 248 s on one H100.", "r²SCAN single points at the full cutoff, on the fine mesh with a search for lower electronic states, and on the coarse mesh, in our DFT code, 9 runs (95 to 96 atoms): 42 to 68 s each on one H100.", "single points in PBEsol, RPBE, optB86b-vdW, in our DFT code, 2 runs (95 to 96 atoms): 15 to 119 s each on one H100.", "a search for single sites' forms with the learned potential PET-OMat-S 1.0, which only proposes structures, 2 runs (95 to 96 atoms): 40 to 122 s each on 4 vCPUs (AMD EPYC, Intel Xeon).", "r²SCAN relaxations of one site, in our DFT code, 2 runs (95 to 96 atoms): 135 to 308 s each on 8 vCPUs (AMD EPYC, AMD EPYC 9755)."]}